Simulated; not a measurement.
{"formula": "Pd2PtSn4", "space_group": "C2/m", "property": "relaxed structure and formation energy", "method": {"name": "r²SCAN", "program": "our DFT code", "known_error": "On alloys and other crystals with few anions or none in our tests, it missed measured formation enthalpies by 0.05 eV per atom and volumes by 1.5% on average. Its competing phases and elements may have used any of our builds. Put on one zero, their energies agreed within 0.13 meV per atom in nine of ten, but about one magnetic run in fifty ended in another state."}, "notes": ["A learned potential took the relaxation's first steps, and DFT finished it. No distortion of lower symmetry was looked for, except any that an order of spins or orbitals brings, so the crystal may be unstable against one.", "The values with spin–orbit coupling rest on a further run, with no atom moved. All the others leave it out. In our tests on six compounds, our DFT code and VASP differed by 0.01 eV per atom on average in the coupling's effect on the formation energy.", "The hull is built from a list of measured and predicted phases of these elements, in the same method. Most of those were relaxed by a learned potential and then loosely by DFT, which in a few left the potential's cell as it was.", "In our tests the cohesive energies of 22 transition metals missed by 0.4 eV per atom on average, and a compound carries its elements' errors in proportion.", "The states at the Fermi level are averaged over about 0.1 eV.", "A label such as Sn1 counts that element's sites, in the structure's order.", "The formation energy is relative to fcc Pd (ferromagnetic in r²SCAN, unlike the real metal; the moments lower that metal by about 10 meV per Pd atom), fcc Pt and grey Sn.", "r²SCAN puts grey tin, the reference for Sn, about 0.1 eV per atom too far below white tin, the metal (against the real difference in Mehl et al., arXiv:2010.07168). So a metal's formation energy can be about 0.1 eV too high for each Sn atom, as our fit to measured intermetallics also finds, with a wide scatter. That changes its energy above the hull only where elemental Sn is a competing phase."], "caution": "Some of these results are doubtful; see the notes after them.", "values": {"formation_energy_eV_per_atom": -0.424, "energy_above_hull_meV_per_atom": 52, "cohesive_energy_eV_per_atom": 4.27, "band_gap_eV": 0.0, "states_at_fermi_level_per_eV_per_atom": 0.37, "unenhanced_sommerfeld_coefficient_mJ_per_K2_per_mol_of_atoms": 0.87, "density_g_per_cm3": 9.84, "volume_Å3_per_atom": 21.28, "magnetic_order": "none", "formation_energy_with_spin_orbit_eV_per_atom": -0.41, "band_gap_with_spin_orbit_eV": 0.0, "states_at_fermi_level_with_spin_orbit_per_eV_per_atom": 0.37, "dimensions_of_bonding": 3, "is_polar": false, "nearest_neighbours_Å": {"Pd–Sn": 2.69, "Pt–Sn": 2.71}, "neighbours": {"Pd": "6 Sn at 2.69 to 2.79 Å, 1 Pt at 3.00 Å and 2 Pd at 3.36 Å", "Pt": "6 Sn at 2.71 Å and 2 Pd at 3.00 Å", "Sn1": "3 Pd (2 at 2.69 and 1 at 2.71 Å), 1 Pt at 2.71 Å and 1 Sn at 2.89 Å", "Sn2": "2 Pt at 2.71 Å, 3 Pd (1 at 2.72 and 2 at 2.79 Å) and 2 Sn at 3.39 Å"}, "shortest_distances_of_other_pairs_Å": {"Pt–Pt": 3.81}, "lowest_mixture_of_other_formulas": [{"formula": "PdSn", "space_group": "Pnma", "share_of_atoms": 0.571, "formation_energy_eV_per_atom": -0.503, "structure_is_from": "the Materials Project"}, {"formula": "PtSn2", "space_group": "Fm-3m", "share_of_atoms": 0.429, "formation_energy_eV_per_atom": -0.438, "structure_is_from": "the Materials Project"}], "energy_above_that_mixture_meV_per_atom": 52}, "structure": {"cell": {"a": 13.185, "b": 3.81, "c": 6.673, "beta": 117.29}, "sites": [["Pd", "4i", 0.2531, 0, 0.2954], ["Pt", "2a", 0, 0, 0], ["Sn", "4i", 0.0979, 0, 0.4569], ["Sn", "4i", 0.3639, 0, 0.038]], "relaxed_in": "r²SCAN", "before_relaxation": {"source": "a calculated one from the Alexandria database", "space_group": "C2/m", "cell": {"a": 13.375, "b": 3.781, "c": 6.751, "beta": 117.33}, "sites": [["Pd", "4i", 0.2523, 0, 0.2986], ["Pt", "2a", 0, 0, 0], ["Sn", "4i", 0.0963, 0, 0.4543], ["Sn", "4i", 0.3632, 0, 0.0422]]}}, "notes_on_the_results": {"notes": ["Another structure of this formula, one from Alexandria in space group R-3m, lies 28 meV per atom below the crystal. That structure has a formation energy of −0.452 eV per atom and 21.2 Å³ per atom, and is listed with 7 atoms in its primitive cell. On its own mesh of k-points, that structure's gap is zero in r²SCAN.", "No lower state came from starting with parallel spins."]}, "run_times": {"relaxation_and_ground_state": ["The learned potential PET-MAD, first guess at the structure, which DFT may not use (7 atoms): 17 s on 4 vCPUs (Intel Xeon).", "Our DFT code, r²SCAN single point, 4 runs (7 atoms): from 8 s (243 k-points, light settings) to 24 s (243 k-points, spin-polarised, light settings) on 4 vCPUs, summing to 61 s.", "Our DFT code, r²SCAN single point (7 atoms, 648 k-points): 8 s on 16 vCPUs (AMD EPYC).", "Our DFT code, r²SCAN relaxation, 2 runs (7 atoms, 7 steps): 13 s (288 k-points) and 20 s (648 k-points) on 16 vCPUs (AMD EPYC).", "Our DFT code, r²SCAN single point with band energies (7 atoms, 300 k-points, bands at 414 k-points): 13 s on 16 vCPUs (AMD EPYC).", "Our DFT code, r²SCAN single point with density of states (7 atoms, 135 k-points, 1,080-point k-mesh for the density of states): 10 s on 16 vCPUs (AMD EPYC).", "Our DFT code, r²SCAN+SOC single point with density of states (7 atoms, 135 k-points, 1,080-point k-mesh for the density of states): 20 s on 16 vCPUs (AMD EPYC).", "Together these used 28 vCPU-minutes."]}}